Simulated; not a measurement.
{"formula": "MgCr5Se8", "space_group": "F-43m", "property": "magnetic ground state among collinear orders", "method": {"name": "r²SCAN", "program": "dft", "known_error": "On metals of V to Ni other than oxides and halides in our tests, it told rightly whether a magnet has a net moment or is an antiferromagnet in 82 of 96, made strong magnets' net moments 14% too large on average, and gave moments to 13 of 22 that have no magnetic order. Its competing phases and elements may have used one too. Put on one zero, their energies agreed within 0.13 meV per atom in nine of ten, but about one magnetic run in fifty ended in another state."}, "notes": ["The moments are spins alone, and a site's is that within a sphere whose radius is about 0.4 of its atom's shortest bond.", "A label such as Cr1 counts that element's sites, in the structure's order.", "The polarisation is averaged over about 0.1 eV.", "Without a U, r²SCAN can turn an insulating sulfide or selenide with moments into a metal, as r²SCAN did GaV₄S₈ in our tests, though most such metals had no gap in HSE06 either.", "r²SCAN can give a metal moments that are too large, or that the real one lacks, and can choose the wrong order.", "r²SCAN's large moments on Cr made several metals' volumes over 5% too large in our tests."], "caution": "Some of these results are doubtful; see the notes after them.", "structure": {"cell": {"a": 10.664}, "sites": [["Mg", "4a", 0, 0, 0], ["Cr", "4c", 0.25, 0.25, 0.25], ["Cr", "16e", 0.6252, 0.6252, 0.6252], ["Se", "16e", 0.3849, 0.3849, 0.3849], ["Se", "16e", 0.8628, 0.8628, 0.8628]], "relaxed_in": "r²SCAN", "starting_structure": "a calculated one from the Alexandria database"}, "values": {"magnetic_order": "ferromagnetic", "kind_of_order_is_decided_in_this_method": true, "net_moment_μB_per_formula_unit": 16.0, "magnetisation_T": 0.62, "site_moments_μB": {"Cr1": 3.46, "Cr2": 3.03, "Se1": -0.16, "Se2": -0.12}, "spin_polarisation_at_fermi_level_percent": 100, "whole_band_gap_of_the_insulating_spin_eV": 2.17, "list_of_orders": [{"order": "parallel spins", "energy_meV_per_magnetic_atom": 0}, {"order": "spins opposed in 1/3 of the Cr2–Cr2 pairs at 3.77 Å and 1/3 of the Cr1–Cr2 pairs at 4.42 Å", "energy_meV_per_magnetic_atom": 38}, {"order": "spins opposed in 1/4 of the Cr2–Cr2 pairs at 3.77 Å and 1/4 of the Cr1–Cr2 pairs at 4.42 Å", "energy_meV_per_magnetic_atom": 43}]}, "ground_state": {"method": "r²SCAN", "program": "dft", "energy_above_hull_meV_per_atom": 30}, "notes_on_the_results": {"notes": ["By their coarse meshes of k-points, the list's energies can be several meV off.", "In a separate calculation of its elastic constants at 0 K, a strain lowered the structure's energy, so it came out mechanically unstable. These values are for it undistorted.", "This is the lowest state found from ten collinear starts. The list's distances and energies, per Cr, are from rougher runs with fewer k-points, on the structure relaxed from parallel spins. With the two compared states relaxed and with the full k-points, the best other state lies 12.7 meV per Cr higher. The gap depends on the magnetic order: on the k-points of the final runs in r²SCAN, an order with opposed spins at +12.7 meV per Cr has a gap of about 0.5 eV, where the given order has none. The list leaves out further states, from +61 up.", "The Cr ions lie on a symmetry axis and, by a rough count from the net moment, may have their d level partly filled, and no run started from a Jahn–Teller distortion that alternates from ion to ion. So r²SCAN could have missed a gap that needs such a distortion, or an order of the orbitals or charges.", "The ground state's Fermi level lies about 0.3 eV below a gap of about 0.3 eV, with 1 hole between them for every 14 atoms. It is a half-metal, with its gap in the minority spin."]}}